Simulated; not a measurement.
{"formula": "Ca2TeI2", "space_group": "P-3m1", "property": "band gap", "method": {"name": "HSE06, without phonons or spin–orbit coupling, but for the values that name the coupling", "program": "dft", "known_error": "In our tests on 150 semiconductors to which it gave 1 to 4 eV, HSE06 missed the measured gap by 0.3 eV on average, and was up to about 1 eV too narrow in ionic ones."}, "notes": ["The change that spin–orbit coupling makes to the gap is from HSE06 made self-consistent with it.", "In our tests on 16 gaps under 4 eV, HSE06 with the coupling was 0.2 eV narrower than measured on average, and it can be 1 eV narrower in an ionic crystal."], "structure": {"cell": {"a": 4.479, "c": 10.66}, "sites": [["Ca", "2d", "1/3", "2/3", 0.173], ["Te", "1a", 0, 0, 0], ["I", "2d", "1/3", "2/3", 0.662]], "relaxed_in": "r²SCAN+rVV10", "starting_structure": "a calculated one from the Alexandria database"}, "values": {"band_gap_eV": 3.34, "gap_type": "indirect", "valence_top_at": "Γ", "conduction_bottom_at": "M", "least_direct_gap_eV": 4.12, "least_direct_gap_at": "M", "band_gap_with_spin_orbit_eV": 3.04, "least_direct_gap_with_spin_orbit_eV": 3.99}, "ground_state": {"method": "r²SCAN+rVV10", "program": "dft", "energy_above_hull_meV_per_atom": 2, "band_gap_eV": 2.85, "band_gap_with_spin_orbit_eV": 2.57, "magnetic_order": "none"}, "notes_on_the_results": {"notes": ["The remaining notes are on the crystal's structure and ground state.", "The crystal's relaxation began in space group C2/m with 5 atoms in the primitive cell, and ended within 0.03 Å of the higher symmetry of space group P-3m1."]}, "run_times": {"this_property": ["HSE06 single point with band energies, 2 runs (5 atoms): 6 s (30 k-points, bands at 2 k-points) and 12 s (50 k-points, bands at 4 k-points) on 16 vCPUs.", "HSE06+SOC single point with band energies (5 atoms, 30 k-points, bands at 2 k-points): 1.8 min on 16 vCPUs (Intel Xeon).", "Together these used 34 vCPU-minutes."]}}